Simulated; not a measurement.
{"formula": "Na3Ba2NpS6", "space_group": "C2/m", "property": "band gap", "method": {"name": "HSE06, without phonons or spin–orbit coupling", "program": "dft", "known_error": "We have no test on such magnets, and in our tests on four magnetic dioxides of actinides HSE06 missed the measured gap by 0.3 eV on average."}, "notes": ["Whether the gap is direct is judged in the zone of the magnetic cell, which is twice as large as the crystal's primitive cell and folds its bands.", "Spin–orbit coupling, which is left out, splits a partly filled f shell, and may change this gap markedly.", "The remaining notes are on the crystal's structure and ground state.", "A partly filled 5f shell has several states in r²SCAN, and a calculation can end in one that is up to 0.1 eV per atom above the lowest, with another gap and another ranking of the magnetic orders.", "The ground state's moments on neptunium are the spins alone, without the orbital moments that spin–orbit coupling brings. The real moments on neptunium, and their order, may be quite different, or they may vanish.", "r²SCAN puts the filled 5f levels of neptunium too high and the empty ones too low, so the real gap may be much wider than r²SCAN's.", "r²SCAN+rVV10 can choose the wrong magnetic order, or give one to a crystal that really has none."], "values": {"band_gap_eV": 1.85, "gap_type": "indirect", "least_direct_gap_eV": 1.9, "band_gap_with_spin_orbit_eV": null}, "structure": {"cell": {"a": 7.516, "b": 13.048, "c": 6.905, "beta": 111.26}, "sites": [["Na", "2a", 0, 0, 0], ["Na", "4g", 0, 0.3434, 0], ["Ba", "4h", 0, 0.1693, 0.5], ["Np", "2d", 0, 0.5, 0.5], ["S", "4i", 0.2873, 0, 0.7254], ["S", "8j", 0.2259, 0.3568, 0.7453]], "relaxed_in": "r²SCAN+rVV10", "starting_structure": "a calculated one from the Alexandria database"}, "ground_state": {"method": "r²SCAN+rVV10", "program": "dft", "energy_above_hull_meV_per_atom": 61, "band_gap_eV": 0.87, "band_gap_with_spin_orbit_eV": 0.79, "magnetic_order": "antiferromagnetic"}, "notes_on_the_results": {"notes": ["HSE06 with spin–orbit coupling isn't set up here for magnets. The change that the coupling makes in r²SCAN+rVV10 would leave a gap of 1.78 eV, but what it does to this partly filled shell there needn't hold in HSE06."]}, "run_times": {"this_property": ["HSE06 single point with band energies (24 atoms, 12 k-points, bands at 5 k-points, spin-polarised): 17 min on 16 vCPUs (Intel Xeon).", "HSE06 single point with band energies (24 atoms, 12 k-points, bands at 5 k-points, spin-polarised): 11 min on 32 vCPUs (Intel Xeon).", "PBEsol+U single point, 2 runs (24 atoms, 9 k-points, spin-polarised): 29 to 95 s each on 4 vCPUs (Intel Xeon).", "PBEsol+U search for the lowest filling of the orbitals (24 atoms, 9 k-points, spin-polarised, light settings): 5.8 min on 4 vCPUs (Intel Xeon).", "Together these used 11 vCPU-hours."]}}